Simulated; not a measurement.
{"step": "SiH3SiH* → SiH3* + SiH*", "face": "ScSi(010)", "about": "Part of a network of reactions for the thermal atomic layer deposition of ScSi on itself. The slab was cut from the crystal at rev-vdW-DF2's lattice (a = 3.975, b = 9.870, c = 3.658 Å), and is 7.6 Å thick, with its lowest 50% of atoms held and Sc and Si outermost. In rev-vdW-DF2 it had the lowest surface energy of 26 endings of 9 low-index faces that aren't polar, each in its smallest cell, at chemical potentials midway between those of the film's equilibria with its two neighbouring solids. In rev-vdW-DF2's tests of this slab with Cl, CO and an adatom, a finer k-mesh than the energies' moved an energy of adsorption by up to 0.01 eV (0.6%), a wider cell (where the site was the same) by 0.007 eV (0.3%), and more held layers by 0.02 eV (1.1%), where the percentages are of those energies' mean size. Its low work function can bring the program's warning of density in the vacuum, but 7.5 Å more vacuum moved the energies of HN(CH₃)₂, CH₃ and Br by at most 0.001 eV (0.1% of their binding).", "method": "Plane-wave PAW DFT in our DFT code. rev-vdW-DF2 made the structures and vibrations, from starts that learned potentials proposed, and r²SCAN+rVV10, optB88-vdW and RPBE are single points on those structures. optB88-vdW is close kin to rev-vdW-DF2, so their agreement shows little, and RPBE has no dispersion, so it binds large fragments too weakly. A star marks what is adsorbed. Each fragment is alone in its cell on a clean face, where a film that grows is crowded and rough. Energies are electronic, with no zero-point energy unless they say so. The slab is Sc32Si32, with its lowest 32 atoms held, in a cell of 1.16 nm² by 25 Å, with a dipole correction. Its k-mesh is 2×2 shifted for structures and 3×3 for energies, which are extrapolated from a Gaussian smearing of 0.2 eV. Each energy had a search for lower electronic states. rev-vdW-DF2's also tested for a magnet, and the other methods have spin only where it found one. Wavenumbers are with the slab held still, so by the reduced mass the stretch of a bond to one of its atoms is too low, by up to about half where that atom is much the lighter. Reactants and products are each at their lowest found, and apart, from runs that aren't among those timed here. Atoms count as bonded within 1.22 times the sum of their covalent radii plus 0.1 Å, and hollows of different stacking aren't told apart.", "search": "The learned potential PET-MAD began 18 scans and 40 guesses with the bonds half made, and refined the lowest, which it also tried at 24 other places. Another learned potential climbed from 32 copies of the lowest tops. DFT tried 3 of the lowest paths, and a lower one may exist. Moves between sites and conformers are taken to be faster than the step. One calculator jumped between all these structures, which is the likely cause of any warning on its trajectory's energy.", "known_errors": ["Against 15 barriers of small molecules on Ru, Rh, Ir and NiAl, derived from measurements (three are those of functionals that match molecular beams, one of them RPBE), the mean absolute error was 0.41 eV (46% of the mean size) in rev-vdW-DF2, 0.50 (55%) in r²SCAN+rVV10, 0.35 (39%) in optB88-vdW and 0.16 (18%) in RPBE. On average rev-vdW-DF2 put the 7 from the gas 0.56 eV (77%) too low, the 5 splittings on the surface 0.29 eV (31%) too low and the 3 recombinations 0.28 eV (22%) too high. In rev-vdW-DF2, 29 differences between them of over 0.2 eV (0.87 on average) were 58% off, and 86% had the right sign. So rev-vdW-DF2 missed our pass mark (0.2 eV and 25%, with differences under 50% off and 85% right in sign). RPBE met it. Trends between faces are barely tested. No measured case had a halogen, a precursor or a large ligand, or was on Mo or a silicide.", "A random 162 steps were searched again on PET-MAD alone, about three times as hard and from another seed. In rev-vdW-DF2 its top was over 0.1 eV lower (about 14% of a typical barrier) in 24, and that much higher in 11. Only 10 of the lower ones were converged saddles that lead to the products, and those were at most 0.5 eV lower.", "As a test of the program alone, VASP made r²SCAN+rVV10 single points on the same structures for 1099 steps of smaller fragments without spin. Its barriers differed from our DFT code's by a mean 0.004 eV (0.6% of their mean size), and by at most 0.03."], "outcome": "The top is a saddle that was converged on DFT's forces, with a negative curvature along its mode. DFT relaxations from its two sides gave the structures before and after it. Those could stop at 0.05 eV/Å, so either may be a shelf and no true minimum.", "top_above_the_reactants_eV": {"rev-vdW-DF2": 0.31, "r²SCAN+rVV10": 0.32, "optB88-vdW": 0.37, "RPBE": 0.37, "range": "0.06 eV, 18% of their mean size (0.06 eV without RPBE)"}, "reaction_energy_eV": {"rev-vdW-DF2": -0.36, "r²SCAN+rVV10": -0.4, "optB88-vdW": -0.41, "RPBE": -0.53, "range": "0.17 eV, 40% of their mean size (0.05 eV without RPBE)", "signs": "agree"}, "rates": {"about": "By transition-state theory, at kT/h over the highest in free energy of the top and the two sides, with no tunnelling, diffusion or count of equivalent paths. Where two fragments meet, a constant is per site, and is to be multiplied by both coverages. The adsorbate's atoms vibrate harmonically on a rigid slab, with imaginary modes and those under 50 cm⁻¹ raised to that, which understates the entropy of what is loosely bound.", "°C": [200, 300, 400], "forward": {"rev-vdW-DF2_zero_point_change_to_the_top_eV": -0.04, "rev-vdW-DF2_prefactor_over_the_top_at_300_°C_per_s": "6.3e+12", "log10_rate_constant_per_s": {"rev-vdW-DF2": [9.9, 10.4, 10.8], "r²SCAN+rVV10": [9.8, 10.3, 10.7], "optB88-vdW": [9.3, 9.9, 10.4], "RPBE": [9.3, 9.9, 10.4], "range": [0.6, 0.5, 0.4], "range_without_RPBE": [0.6, 0.5, 0.4]}}, "backward": {"rev-vdW-DF2_zero_point_change_to_the_top_eV": -0.04, "rev-vdW-DF2_prefactor_over_the_top_at_300_°C_per_s": "8.8e+11", "log10_rate_constant_per_s": {"rev-vdW-DF2": [5.2, 6.4, 7.2], "r²SCAN+rVV10": [4.6, 5.9, 6.8], "optB88-vdW": [4.1, 5.5, 6.4], "RPBE": [2.8, 4.4, 5.5], "range": [2.4, 2.0, 1.7], "range_without_RPBE": [1.1, 0.9, 0.8]}}}, "in_rev-vdW-DF2": {"apart": {"SiH3SiH*": "Si to 2 Sc and 1 Si; H to 1 Sc (×3); Si to 2 Sc", "SiH3*": "Si to 2 Sc; H to 1 Sc", "SiH*": "Si to 4 Sc and 1 Si"}, "along_the_path": {"before": {"eV_against_the_top_on_the_structures_mesh": -0.3, "parting_Si1–Si3_Å": 2.38, "bonded": "Si to 2 Sc and 1 Si; H to 1 Sc (×3); Si to 2 Sc"}, "top": {"eV_against_the_top_on_the_structures_mesh": 0.0, "parting_Si1–Si3_Å": 3.12, "bonded": "Si to 4 Sc and 1 Si; Si to 2 Sc and 1 Si; H to 1 Sc (×2)"}, "after": {"eV_against_the_top_on_the_structures_mesh": -0.32, "parting_Si1–Si3_Å": 4.05, "bonded": "Si to 4 Sc and 1 Si (×2); H to 1 Sc (×2)"}}, "at_the_top": {"bonds_to_the_slab_Å": {"Si1–Si(s)": [2.35], "Si1–Sc(s)": [2.8, 2.96, 3.03, 3.21], "Si3–Si(s)": [2.4], "Si3–Sc(s)": [2.71, 2.74], "H4–Sc(s)": [1.98], "H5–Sc(s)": [1.99]}, "own_bonds_Å": {"Si1–H2": 1.61, "Si3–H4": 1.67, "Si3–H5": 1.69, "Si3–H6": 1.5}, "bader_charge_e": -1.49, "bader_charges_e": {"Si1": -0.02, "H2": -0.68, "Si3": 1.19, "H4": -0.67, "H5": -0.66, "H6": -0.66}, "work_function_eV": {"clean": 2.93, "with_it": 3.53}, "d_band_centre_of_the_bonded_atoms_when_clean_eV": 1.38, "largest_move_of_a_slab_atom_Å": 0.34, "wavenumbers_cm-1": "104 142 158 201 279 301 345 362 477 510 604 677 1173 1225 1316 1365 1540 2091", "structure_Å": "Si1 0.00 0.00 1.58; H2 1.12 -1.15 1.67; Si3 -1.95 -2.44 1.70; H4 -0.58 -3.40 1.81; H5 -3.23 -1.35 1.70; H6 -2.54 -3.13 2.89; Si(s) 0.05 -0.23 -0.75; Sc(s) -0.14 2.37 0.09; Sc(s) 2.63 -0.25 0.10; Sc(s) -2.55 -0.32 0.13; Sc(s) 0.24 -2.84 0.10; Si(s) -2.46 -3.01 -0.57"}}, "doubts": ["Some of these results are doubtful; see the notes after them."], "notes_on_the_results": {"doubts": ["On a rigid slab the saddle has no imaginary mode, so its lowest one is left out of the rates."]}, "run_times": ["a search for a fragment's poses with the learned potential PET-MAD (70 atoms): 240 s on 16 vCPUs (Intel Xeon).", "a search for a step's saddles with the learned potential PET-MAD (70 atoms): 977 s on 16 vCPUs (Intel Xeon).", "rev-vdW-DF2 search for a saddle and its ends in our DFT code, with the learned potential PET-MAD choosing the steps (70 atoms): 1,363 s on 16 vCPUs (Intel Xeon).", "rev-vdW-DF2 relaxation of a slab in our DFT code (64 atoms): 66 s on 16 vCPUs (Intel Xeon).", "rev-vdW-DF2 single point on a slab in our DFT code, with a search for lower electronic states, 3 runs (64 to 70 atoms): 26 to 279 s each on 16 vCPUs (AMD EPYC, Intel Xeon).", "r²SCAN+rVV10 single point on a slab in our DFT code, with a search for lower electronic states, 2 runs (64 to 70 atoms): 99 to 110 s each on 16 vCPUs (AMD EPYC).", "optB88-vdW single point on a slab in our DFT code, with a search for lower electronic states, 2 runs (64 to 70 atoms): 34 to 56 s each on 16 vCPUs (AMD EPYC).", "RPBE single point on a slab in our DFT code, with a search for lower electronic states, 2 runs (64 to 70 atoms): 48 to 56 s each on 16 vCPUs (Intel Xeon).", "searches for saddles and their ends with a learned potential, and not DFT (70 atoms): 22 s on one shared H100.", "rev-vdW-DF2 force constants of an adsorbate by finite differences in our DFT code (70 atoms): 697 s on 16 vCPUs (Intel Xeon)."]}